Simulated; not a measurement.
{"formula": "Hf2FeAg", "space_group": "P4/mmm", "property": "magnetic moments under pressure", "method": {"name": "r²SCAN, from cells of slightly less and more volume with the shape and atoms relaxed, at 0 K", "program": "dft", "known_error": "In our tests of r²SCAN on three strongly magnetic metals, the net moment's fall with pressure was within 12% of the measured one in two of them, but three times too small in YFe₂, and in 29 crystals whose d ln m/d ln V was 1 or more, another meta-GGA found no magnetic order in half, and typically differed by a factor of two in the rest."}, "notes": ["The values leave out spin–orbit coupling.", "The remaining notes are on the crystal's structure and ground state.", "r²SCAN puts the magnetic metals Cr, Fe and Co too low in energy beside many of their compounds, so one that has been made can seem unstable, most of all where that element is among its competing phases.", "r²SCAN can give a metal moments that are too large, or that the real one lacks, and can choose the wrong order."], "structure": {"cell": {"a": 3.193, "c": 6.977}, "sites": [["Hf", "2g", 0, 0, 0.2196], ["Fe", "1c", 0.5, 0.5, 0], ["Ag", "1d", 0.5, 0.5, 0.5]], "relaxed_in": "r²SCAN", "starting_structure": "a calculated one from the Alexandria database"}, "values": {"log_moment_slope_with_log_volume": 2.16, "hydrostatic_bulk_modulus_GPa": 127}, "ground_state": {"method": "r²SCAN", "program": "dft", "energy_above_hull_meV_per_atom": 100, "magnetic_order": "antiferromagnetic"}, "notes_on_the_results": {"notes": ["With 2% less and more volume (steps of 0.02 in ln V), and the shape and atoms relaxed, in the same magnetic order, the pressure changes by +2.66 and −2.42 GPa, which is a bulk modulus of 127 GPa. Each 1% of volume changes a by 0.36% and c by 0.28%.", "The integral of the spin density's size, which is 0.69 μB per atom, changes by −4.26% when squeezed and by +4.37% when stretched, so d ln m/d ln V is 2.16."]}, "run_times": {"this_property": ["r²SCAN relaxation in a fixed cell, 5 runs (8 atoms, 676 k-points, spin-polarised): from 26 s (1 step) to 77 s (3 steps) on 16 vCPUs (Intel Xeon), summing to 3.4 min."]}}